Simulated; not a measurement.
{"formula": "Hf2N2Se", "space_group": "P6_3/mmc", "property": "Seebeck coefficient against doping and temperature", "of": {"carriers": "holes"}, "method": {"name": "Boltzmann equation at a constant relaxation time, on HSE06's bands with spin–orbit coupling", "program": "Our DFT code and BoltzTraP2 26.3.1", "known_error": "In our tests on 16 doped crystals with gaps under 1 eV in r²SCAN, it missed 66 measured coefficients by 20 μV/K in the median, and nine in ten by under 70. Our tests had bands that were fitted to HSE06's levels at fewer k-points. Our checks add no k-points between the lines that a note describes, so a value can occasionally be off by several times what they show, above all where many bands cross near an edge, as in a supercell."}, "notes": ["Each mass is that of one parabolic band with as many holes and the same conductivity or Seebeck coefficient.", "The values without an axis are for grains of all orientations side by side.", "While one sign of carrier conducts, the coefficient depends on how the relaxation time changes with energy, and not on its length. The second set of values has scattering in proportion to the density of states, which in doped crystals missed measurements by more, nearly always falling short, and sometimes had the wrong sign.", "The highest power factor is sought among the dopings of 10¹⁷ to 10²¹ per cm³ that give the coefficient the carriers' own sign, and leave the Fermi level within 0.5 eV of the gap.", "Doping only moves the Fermi level in the static crystal's bands, which is crude at 10²¹ per cm³. Phonon drag and polarons are left out, and whether the crystal can be so doped or so heated isn't calculated."], "structure": {"cell": {"a": 3.616, "c": 13.185}, "sites": [["Hf", "4f", "1/3", "2/3", 0.0981], ["N", "4f", "1/3", "2/3", 0.5659], ["Se", "2b", 0, 0, 0.25]], "relaxed_in": "r²SCAN", "starting_structure": "a calculated one from the Open Quantum Materials Database"}, "values": {"net_doping_per_cm3": [1e+18, 1e+19, 1e+20, 1e+21], "seebeck_coefficient_microvolt_per_K": {"300 K": [472, 277, 108, 36], "600 K": [565, 368, 184, 67], "900 K": [626, 429, 239, 96]}, "seebeck_coefficient_with_scattering_by_density_of_states_microvolt_per_K": {"300 K": [421, 227, 64, 18], "600 K": [505, 308, 125, 29], "900 K": [559, 362, 173, 44]}, "seebeck_coefficient_by_axis_microvolt_per_K": {"a": {"300 K": [475, 279, 112, 38], "600 K": [574, 378, 194, 72], "900 K": [639, 442, 252, 102]}, "c": {"300 K": [465, 270, 97, 13], "600 K": [538, 340, 147, 16], "900 K": [578, 380, 185, 32]}}, "conductivity_over_relaxation_time_1e18_per_ohm_m_s": {"300 K": [0.05, 0.5, 4.7, 31], "600 K": [0.045, 0.44, 4.2, 31], "900 K": [0.04, 0.39, 3.8, 30]}, "conductivity_over_relaxation_time_by_axis_1e18_per_ohm_m_s": {"a": {"300 K": [0.054, 0.54, 5.2, 42], "600 K": [0.051, 0.5, 4.9, 42], "900 K": [0.047, 0.47, 4.6, 41]}, "c": {"300 K": [0.042, 0.41, 3.7, 8.6], "600 K": [0.033, 0.33, 2.8, 8.6], "900 K": [0.024, 0.24, 2.1, 8.2]}}, "undoped_seebeck_coefficient_microvolt_per_K": {"600 K": -233, "900 K": -192}, "undoped_seebeck_coefficient_with_scattering_by_density_of_states_microvolt_per_K": {"600 K": -460, "900 K": -378}, "undoped_seebeck_coefficient_by_axis_microvolt_per_K": {"a": {"600 K": -290, "900 K": -220}, "c": {"600 K": null, "900 K": null}}, "undoped_conductivity_over_relaxation_time_1e18_per_ohm_m_s": {"600 K": 5.7e-06, "900 K": 0.001}, "undoped_conductivity_over_relaxation_time_by_axis_1e18_per_ohm_m_s": {"a": {"600 K": 6.8e-06, "900 K": 0.0013}, "c": {"600 K": 3.5e-06, "900 K": 0.00054}}, "undoped_carriers_of_each_sign_per_cm3": {"600 K": 53000000000000.0, "900 K": 1e+16}, "fermi_level_below_the_valence_band_top_eV": {"300 K": [-0.08, -0.01, 0.08, 0.33], "600 K": [-0.21, -0.09, 0.05, 0.32], "900 K": [-0.37, -0.19, 0.0, 0.3]}, "conductivity_mass_in_electron_masses": {"300 K": [0.56, 0.56, 0.6, 0.91], "600 K": [0.63, 0.63, 0.67, 0.92], "900 K": [0.71, 0.72, 0.75, 0.95]}, "seebeck_mass_in_electron_masses": {"300 K": [0.85, 0.85, 0.85, 1.2], "600 K": [0.87, 0.88, 0.9, 1.2], "900 K": [0.94, 0.94, 0.96, 1.1]}, "highest_power_factor_over_relaxation_time_1e10_W_per_m_K2_s": {"300 K": 5.7, "600 K": 15, "900 K": 28}, "doping_at_that_power_factor_per_cm3": {"300 K": 6e+19, "600 K": 2e+20, "900 K": 6e+20}, "seebeck_coefficient_at_that_power_factor_microvolt_per_K": {"300 K": 139, "600 K": 135, "900 K": 120}, "gap_of_these_bands_eV": 1.42}, "ground_state": {"method": "r²SCAN", "program": "our DFT code", "energy_above_hull_meV_per_atom": 0, "magnetic_order": "none"}, "notes_on_the_results": {"notes": ["HSE06's levels were calculated at every k-point. A rough fit to them, from r²SCAN's bands, served only to choose the first of those k-points.", "The bands have a gap of 1.42 eV, against a gap of 0.92 eV in r²SCAN with spin–orbit coupling.", "The sums count the calculated bands' states within 1.2 eV of the band edges, with BoltzTraP2's limit on the Fermi function's argument (fd._FD_XMAX) set to 60. For the second set, our script finds the mean squared velocity at each energy in bins of 0.005 meV, on up to eight randomly shifted k-meshes.", "BoltzTraP2 interpolated the bands from 146 k-points that symmetry leaves distinct, and misses further points near the edges by about 1 meV. The crystal's lattice planes lie up to 13.2 Å apart, so each k-point near a band edge was put on a line of 12 across the zone, at right angles to those planes. As a check, the sums were repeated with lines of half as many, and with a Fourier series that is smoother from one line to the next, each time with other random shifts. That changes the given tables of Seebeck coefficients and conductivities by 4% or less, with a coefficient's size taken as at least 86 μV/K and at most 500. Any that it changes by over 5%, or doesn't give, is null, as is an axis's coefficient wherever its conductivity is. So is any mass or power factor that rests on one, or itself changes by over 10%, or whose best doping isn't settled.", "The undoped values hang on the gap, and the coefficient above all on the assumption that electrons and holes have the same relaxation time. At 600 and 900 K they hold only for a perfect crystal, since a real one's defects can outnumber so few carriers. At 300 K so few carriers cross the gap that they aren't given.", "The remaining notes are on the crystal's structure and ground state.", "An estimate puts this formula's other structure higher. It rests on a stored DFT result in VASP's r²SCAN+rVV10, shifted by a fit to the scale of our DFT code's r²SCAN. Only the shift depends on a structure that a learned potential relaxed.", "At its size, the gap in r²SCAN is typically 20 to 40% too narrow, by our tests, and can be under half the real one."]}, "run_times": {"this_property": ["Our DFT code, r²SCAN+SOC single point with band energies, 3 runs (10 atoms, 98 k-points): from 11 s (bands at 28 k-points) to 21 s (bands at 77 k-points) on 16 vCPUs (AMD EPYC), summing to 46 s.", "Our DFT code, r²SCAN+SOC single point with band energies (10 atoms, 98 k-points, bands at 10 k-points): 20 s on 4 vCPUs (AMD EPYC).", "Gaussian-process model of a hybrid's correction to the bands, 4 runs: 1 to 2 s each on 4 vCPUs (AMD EPYC), summing to 5 s.", "Our DFT code, HSE06+SOC single point with band energies, 6 runs (10 atoms, 50 k-points, light settings): from 94 s (bands at 6 k-points) to 2.1 min (bands at 9 k-points) on 16 vCPUs (AMD EPYC), summing to 11 min.", "Our DFT code, HSE06+SOC single point with band energies, 5 runs (10 atoms, 50 k-points, light settings): from 2.5 min (bands at 30 k-points) to 5.2 min (bands at 42 k-points) on 16 vCPUs (Intel Xeon), summing to 19 min.", "BoltzTraP2, band interpolation and Boltzmann transport, 3 runs (10 atoms, 9 bands): from 9 s to 10 s (both of those: 146 irreducible k-points) on 4 vCPUs (Intel Xeon), summing to 29 s.", "Together these used 8.2 vCPU-hours."]}}